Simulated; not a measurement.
{"formula": "Mg7Si4O14(OH)2", "space_group": "C2", "property": "relaxed structure and ground state", "method": {"name": "rev-vdW-DF2", "program": "VASP 6.6.1", "in_general": "The crystal is relaxed with density functional theory in VASP, a plane-wave PAW code, using rev-vdW-DF2, a nonlocal van der Waals functional, with spin. DFT starts from a learned potential's guess (PET-MAD or PET-OMat) where that lies near the starting structure, and from the starting structure too where the guess goes far. A few collinear magnetic orders are tried wherever a moment survives, and the relaxation keeps the starting symmetry unless such an order lowers it. All this is at 0 K, for perfectly ordered crystals, without zero-point energy, spin–orbit coupling or a Hubbard U. VASP gives the energies, forces and stresses, and our own optimiser moves the atoms and the cell, with the stress corrected for the finite cutoff.", "caveats": ["Real hydrous wadsleyite has its Mg vacancies mostly on one site, at random, with H on the O beside them. This is an ordered model of it."]}, "structure": {"cell": {"a": 10.254, "b": 11.666, "c": 5.699, "beta": 126.47}, "sites": [["Mg", "2a", 0, 0, 0], ["Mg", "2a", 0, 0.2678, 0], ["Mg", "2b", 0, -0.0086, 0.5], ["Mg", "4c", 0.2211, 0.6336, 0.9801], ["Mg", "4c", 0.2275, 0.3776, -0.0522], ["H", "4c", 0.0687, 0.1689, 0.4138], ["Si", "4c", 0.1371, 0.5044, 0.3815], ["Si", "4c", 0.1341, 0.7606, 0.3891], ["O", "4c", 0.0107, 0.399, 0.2519], ["O", "4c", 0.0038, 0.8685, 0.252], ["O", "4c", 0.0178, 0.1284, 0.7672], ["O", "4c", 0.0337, 0.6321, 0.2862], ["O", "4c", 0.2491, 0.5063, 0.2587], ["O", "4c", 0.2514, 0.5085, 0.7441], ["O", "4c", 0.2428, 0.7533, 0.2667], ["O", "4c", 0.2475, 0.7591, 0.7508]], "relaxed_in": "rev-vdW-DF2", "starting_structure": "a guess, made by putting two H in place of one Mg in eight in wadsleyite from the Crystallography Open Database", "before_relaxation": {"space_group": "C2", "cell": {"a": 10.033, "b": 11.438, "c": 5.7, "beta": 124.62}, "sites": [["Mg", "2a", 0, 0, 0], ["Mg", "2a", 0, 0.245, 0], ["Mg", "2b", 0, 0, 0.5], ["Mg", "4c", 0.2203, 0.6225, 0.9703], ["Mg", "4c", 0.25, 0.3725, 0], ["H", "4c", 0.0591, 0.1629, 0.3849], ["Si", "4c", 0.1331, 0.4923, 0.3831], ["Si", "4c", 0.1331, 0.7527, 0.3831], ["O", "4c", 0.0054, 0.3827, 0.2554], ["O", "4c", 0.0054, 0.8623, 0.2554], ["O", "4c", 0.0331, 0.1225, 0.7831], ["O", "4c", 0.0331, 0.6225, 0.2831], ["O", "4c", 0.2425, 0.4951, 0.2538], ["O", "4c", 0.2425, 0.4951, 0.7312], ["O", "4c", 0.2425, 0.7499, 0.2538], ["O", "4c", 0.2425, 0.7499, 0.7312]]}}, "values": {"volume_Å3_per_atom": 9.45, "density_g_per_cm3": 3.27, "formation_energy_eV_per_atom": -2.75, "band_gap_eV": 4.44, "least_direct_gap_eV": 4.44, "magnetic_order": "none"}, "notes_on_the_results": {"notes": ["Relaxed Mg₇Si₄O₁₄(OH)₂: space group C2, 29 atoms in the primitive cell, 9.45 Å³ per atom, 3.27 g/cm³", "Neighbours: Mg1 and Mg3 have 6 O at 2.03 to 2.14 Å [MgO₆ octahedron, angles 83 to 97°]. Mg2, Mg4 and Mg5 have 6 O at 2.00 to 2.28 Å [MgO₆ octahedron, uneven bonds, angles 79 to 108°]. H has 1 O at 0.99 Å, and faces 1 O at 1.96 Å (O–H···O 169°). Si1 and Si2 have 4 O at 1.61 to 1.72 Å [SiO₄ tetrahedron, angles 102 to 114°]. O1 and O7 have 1 Si at 1.61 to 1.63 Å and 2 Mg at 2.00 to 2.06 Å. O2, O5, O6 and O8 have 1 Si at 1.66 Å and 3 Mg at 2.02 to 2.28 Å. O3 has 1 H at 0.99 Å and 4 Mg at 2.08 to 2.17 Å. O4 has 2 Si at 1.71 and 1.72 Å (121° apart) and 1 Mg at 2.10 Å. The shortest Mg–Mg distance is 2.83 Å, Si–Si 2.99 Å and Mg–Si 3.15 Å.", "DFT ends in this structure both from the starting structure and from a learned potential's guess.", "Formation energy: −2.750 eV per atom, from hcp Mg (space group P6_3/mmc), H₂ molecules, Si (space group Fd-3m) and O₂ molecules.", "Magnetism: no moments survive from a start with parallel spins.", "Band gap (rev-vdW-DF2): 4.44 eV, direct, at Γ."]}, "run_times": {"this_calculation": ["The learned potential PET-MAD, first guess at the structure, which DFT may not use (29 atoms): 25 s on 4 vCPUs (AMD EPYC).", "VASP, rev-vdW-DF2 single point, 3 runs (29 atoms): from 95 s (24 k-points, spin-polarised, light settings) to 2.4 min (72 k-points) on 32 vCPUs, summing to 5.9 min.", "The learned potential PET-OMat, finite-difference Hessian to precondition DFT's relaxation, 2 runs (29 atoms): 25 to 26 s each on 4 vCPUs (AMD EPYC).", "VASP, rev-vdW-DF2 relaxation, 2 runs (29 atoms): 3.1 min (24 k-points, 4 steps) and 6.6 min (12 k-points, 6 steps) on 32 vCPUs (AMD EPYC).", "VASP, rev-vdW-DF2 single point with band energies (29 atoms, 36 k-points, bands at 88 k-points): 3.2 min on 32 vCPUs (AMD EPYC).", "Together these used 10 vCPU-hours."]}}